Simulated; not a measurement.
{"formula": "CsBiBrF3", "space_group": "C2/m", "property": "effective masses", "method": {"name": "r²SCAN without spin–orbit coupling or phonons, as the bare bands' conductivity masses, averaged over each edge's carriers at 300 K", "program": "The DFT code and BoltzTraP2 26.3.1"}, "notes": ["A carrier's mass is the harmonic mean over directions.", "The distance to the next band is the least at one k-point, among the states within 0.1 eV of the edge.", "Spin–orbit coupling on its heavy atoms can change the masses markedly.", "Coordinates of k are in the reciprocal axes of the conventional cell.", "The remaining notes are on the crystal's structure and ground state.", "Without spin–orbit coupling, the gap in r²SCAN of a compound of Pb, Bi or Po can be far wider than the real one, as it is in PbTe and Bi₂Te₃.", "With spin–orbit coupling a gap in r²SCAN is usually too narrow, so it needn't be nearer the real one than the gap without."], "caution": "Some of these results are doubtful; see the notes after them.", "structure": {"cell": {"a": 19.246, "b": 4.337, "c": 7.137, "beta": 99.66}, "sites": [["Cs", "4i", 0.0529, 0, 0.2589], ["Bi", "4i", 0.347, 0, 0.1874], ["Br", "4i", 0.2839, 0, 0.7681], ["F", "4i", 0.1183, 0, 0.8099], ["F", "4i", 0.4179, 0, 0.4486], ["F", "4i", 0.4374, 0, 0.0619]], "relaxed_in": "r²SCAN", "starting_structure": "a calculated one from the Alexandria database"}, "values": {"electron_mass_mₑ": 1.3, "electron_masses_by_direction_mₑ": {"at 8° from c": 0.89, "along b": 1.4, "at 8° from the normal to the bc plane": 2.7}, "electron_density_of_states_mass_mₑ": 1.3, "effective_density_of_conduction_states_at_300_K_per_cm3": 3.9e+19, "conduction_bottom_at": "zone-boundary point k = (1, 0, −0.5)", "distance_to_the_next_conduction_band_eV": 0.87, "hole_mass_mₑ": 4.3, "hole_masses_by_direction_mₑ": {"at 4° from c": 2.6, "along b": 3.6, "at 4° from the normal to the bc plane": 32}, "hole_density_of_states_mass_mₑ": 6.7, "effective_density_of_valence_states_at_300_K_per_cm3": 4.3e+20, "valence_top_at": "near k = (0.04, 0.24, 0)", "distance_to_the_next_valence_band_eV": 0.04}, "ground_state": {"method": "r²SCAN", "program": "dft", "energy_above_hull_meV_per_atom": 30, "magnetic_order": "none"}, "notes_on_the_results": {"notes": ["The remaining notes are on the crystal's structure and ground state.", "The crystal's relaxation began in space group P-1 with 12 atoms in the primitive cell, and ended within 0.03 Å of the higher symmetry of space group C2/m."], "on_the_method": {"known_error": "We have no test on bands as narrow as its holes', whose masses depend strongly on the functional, and whose real carriers often hop as small polarons."}}, "run_times": {"this_property": ["r²SCAN single point with band energies, 5 runs (12 atoms, 36 k-points): from 7 s (bands at 298 k-points) to 20 s (bands at 320 k-points) on 16 vCPUs, summing to 75 s.", "r²SCAN single point with band energies (12 atoms, 36 k-points, bands at 1 k-point): 14 s on 4 vCPUs (Intel Xeon).", "BoltzTraP2, band interpolation and Boltzmann transport (12 atoms, 7 bands, 569 irreducible k-points): 8 s on 4 vCPUs (Intel Xeon).", "Together these used 21 vCPU-minutes."]}}